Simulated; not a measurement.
{"formula": "Ag3NbTe2Se2", "space_group": "Cmm2", "property": "lattice thermal conductivity", "of": {"temperature_K": 600}, "method": {"name": "the phonons' Boltzmann equation with three-phonon, four-phonon and isotope scattering, and wave-like tunnelling between branches, on forces from r²SCAN+rVV10", "program": "The DFT code, phono3py 4.13 and FourPhonon 1.3, with our own scripts for the force constants", "known_error": "In our test of r²SCAN near 300 K on 7 crystals with such strongly damped phonons, it was typically a factor of 1.4 from the measured value, and mostly too low."}, "notes": ["Te and Se are ordered here on sites with like surroundings, over which a real sample may mix them at random. The conductivity is the ordered model's. Scattering by disorder is left out, so the disordered alloy's may be several times lower, above all where it mixes unlike masses.", "The conductivity is a mean over directions, for the perfect lattice as it is at 0 K, whether or not that survives to this temperature.", "The force constants were fitted to the forces in 178 randomly displaced supercells, with Born charges found by perturbation theory with r²SCAN.", "The strongest bonds set the cubic forces' share, which says little of a loosely held atom.", "The carriers' medians are weighted by the heat that each mode carries, and that of the free path needn't be the product of the other two. These medians follow whichever modes still carry the heat, so more scattering can raise them.", "Branches are counted from the lowest at each wavevector.", "The phonons' mesh has 1,386 wavevectors, and a listed mode's share of the heat is that of all its equivalent wavevectors together. The modes nearest Γ also stand for the longer waves that the mesh misses, so their shares, and those of the lowest frequencies, depend on the mesh. The four-phonon rates are sampled at random, so the lifetime and share of a mode that is scattered mostly that way can be far off.", "Tunnelling between branches is in the conductivity, and is left out of the shares of the heat and of the medians.", "An element's sites are numbered in the order in which the structure lists them.", "Wavevectors q are in the reciprocal axes of the conventional cell.", "The values leave out spin–orbit coupling.", "The remaining notes are on the crystal's structure and ground state.", "r²SCAN+rVV10 puts Cu's and Ag's filled d levels too high, so such a compound's gap is typically 0.6 to 1.1 eV too narrow, and can close."], "caution": "Some of these results are doubtful; see the notes after them.", "structure": {"cell": {"a": 8.57, "b": 9.068, "c": 6.213}, "sites": [["Ag", "2a", 0, 0, 0], ["Ag", "4c", 0.25, 0.25, 0.4936], ["Nb", "2a", 0, 0, 0.499], ["Te", "4d", 0.2607, 0, 0.2481], ["Se", "4e", 0, 0.2218, 0.7291]], "relaxed_in": "r²SCAN+rVV10", "starting_structure": "a calculated one, made by putting other elements into a structure from the Materials Project or the Crystallography Open Database and relaxing it with the learned potential PET-OMat"}, "values": {"conductivity_W_per_m_K": 0.84, "conductivity_by_axis_W_per_m_K": {"a": 0.81, "b": 0.87, "c": 0.85}, "isotopically_pure_conductivity_W_per_m_K": 0.84, "conductivity_in_100_nm_grains_W_per_m_K": 0.6, "conductivity_by_axis_within_one_100_nm_grain_W_per_m_K": {"a": 0.58, "b": 0.62, "c": 0.6}, "frequency_below_which_heat_is_carried_in_100_nm_grains_cm-1": {"50%": 22, "90%": 50}, "percent_of_heat_by_the_lowest_three_branches_in_100_nm_grains": 73, "lattice_thermal_diffusivity_mm2_per_s": 0.62, "isochoric_heat_capacity_MJ_per_m3_K": 1.36, "heat_carriers": {"median_free_path_nm": 31, "median_speed_km_per_s": 1.2, "median_lifetime_ps": 20, "percent_of_heat_capacity_that_carries_half_the_heat": 0.53}, "frequency_below_which_heat_is_carried_cm-1": {"50%": 18, "90%": 47}, "percent_of_heat_by_frequency_cm-1": {"0 to 10": 16, "10 to 20": 41, "20 to 30": 20, "30 to 40": 6, "40 to 50": 10, "50 to 60": 3, "over 60": 5}, "percent_of_heat_by_branch": {"1": 31, "2": 27, "3": 23, "4": 4, "5": 5, "6": 6, "7 to 24": 5}, "modes_that_carry_the_most_heat": [{"branch": 3, "at": "q = (0, 1/7, 0)", "equivalent_wavevectors": 2, "frequency_cm-1": 14, "speed_km_per_s": 2.6, "lifetime_ps": 58, "percent_of_heat": 2.6}, {"branch": 3, "at": "q = (0, 1/7, 1/11)", "equivalent_wavevectors": 4, "frequency_cm-1": 18, "speed_km_per_s": 2.4, "lifetime_ps": 41, "percent_of_heat": 2.5}, {"branch": 3, "at": "q = (1/9, 0, 0)", "equivalent_wavevectors": 2, "frequency_cm-1": 12, "speed_km_per_s": 2.6, "lifetime_ps": 67, "percent_of_heat": 2.4}, {"branch": 3, "at": "q = (0, 0, 1/11)", "equivalent_wavevectors": 2, "frequency_cm-1": 14, "speed_km_per_s": 2.8, "lifetime_ps": 48, "percent_of_heat": 2.3}, {"branch": 2, "at": "q = (0, 0, 1/11)", "equivalent_wavevectors": 2, "frequency_cm-1": 6, "speed_km_per_s": 1.1, "lifetime_ps": 310, "percent_of_heat": 2.3}, {"branch": 1, "at": "q = (0, 0, 1/11)", "equivalent_wavevectors": 2, "frequency_cm-1": 5, "speed_km_per_s": 1.0, "lifetime_ps": 350, "percent_of_heat": 2.2}, {"branch": 1, "at": "q = (1/9, 1/7, 1/11)", "equivalent_wavevectors": 8, "frequency_cm-1": 11, "speed_km_per_s": 1.2, "lifetime_ps": 72, "percent_of_heat": 2.0}, {"branch": 3, "at": "q = (1/9, 0, 1/11)", "equivalent_wavevectors": 4, "frequency_cm-1": 16, "speed_km_per_s": 2.4, "lifetime_ps": 34, "percent_of_heat": 2.0}], "heat_capacity_weighted_anharmonic_linewidth_percent_of_frequency": 7.3, "that_linewidth_without_four_phonon_scattering_percent": 3.5, "cubic_forces_at_classical_thermal_displacements_percent_of_harmonic": 30, "four_phonon_percent_of_heat_carrying_phonons_scattering": 41, "tunnelling_percent_of_conductivity": 10}, "ground_state": {"method": "r²SCAN+rVV10", "program": "dft", "energy_above_hull_meV_per_atom": 75, "magnetic_order": "none"}, "notes_on_the_results": {"notes": ["The conductivity would be 77% higher without four-phonon scattering, and 1% lower in the relaxation-time approximation.", "Our own correction for the longest sound waves, which phono3py's mesh samples poorly, gives 13% of the conductivity.", "The grains' walls are taken to scatter every phonon. The conductivity in grains includes 0.08 W/(m K) of tunnelling, which was calculated again with the walls' scattering added to the modes' widths. The values by axis within one grain include tunnelling.", "Tunnelling isn't calculated again for the mean values without four-phonon scattering and with one isotope of each element, but is held at 0.08 W/(m K).", "By the fitted force constants, the lowest optical mode at Γ is 34 cm⁻¹, with 57% of its kinetic energy on Ag (32% on Ag2 and 25% on Ag1) and 35% on Te; and the lowest mode of the waves that double the cell, at q = (0, 0, 1/2), is 17 cm⁻¹, moving the atoms mostly along a, with 45% of its kinetic energy on Ag (44% on Ag2), 26% on Se and 20% on Te. Under 40 cm⁻¹ the fit can be off by tens of cm⁻¹, and can hide a weak instability. A mode can be low because its atoms are heavy, so these shares needn't show which atom is held most loosely.", "At 600 K its phonons are strongly damped. Heat then also shifts their frequencies, which is left out, and can change the value by a third or more.", "A separate calculation of its harmonic spectrum, by frozen waves, found no imaginary mode at its own wavevectors."]}, "run_times": {"this_property": ["Drawing of randomly displaced supercells: 2 s on 4 vCPUs (AMD EPYC).", "r²SCAN+rVV10 single point, 156 runs: from 9 s (32 atoms, 2×2×2 k-mesh) to 29 s (40 atoms, 18 k-points) on 16 vCPUs, summing to 35 min.", "r²SCAN+rVV10 single point, 26 runs (24 atoms): from 18 s (2×2×2 k-mesh) to 27 s (9 k-points) on 4 vCPUs (AMD EPYC), summing to 9.5 min.", "r²SCAN DFPT permittivity and Born charges with their ground state (8 atoms, 72 k-points, further k-points of its own for the field's response): 80 s on 4 vCPUs (Intel Xeon Platinum 8488C).", "phono3py and FourPhonon, phonon Boltzmann transport with three-phonon scattering and randomly sampled four-phonon processes, after a fit of force constants to given forces (8 atoms, 1,386 three-phonon q-points): 3.4 min on 16 vCPUs (AMD EPYC).", "Together these used 11 vCPU-hours."]}}